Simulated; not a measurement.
{"formula": "Sr6Sn2N", "space_group": "P-3m1", "property": "a calculation that gave no result", "of": {"calculation": "magnetocrystalline anisotropy", "settings": {"functional": "r2SCAN", "self-consistent": false}}, "method": {"name": "magnetocrystalline anisotropy, for the crystal as relaxed in r²SCAN", "program": "dft"}, "notes": ["The remaining notes are on the crystal's structure and ground state.", "r²SCAN can choose the wrong magnetic order, or give one to a crystal that really has none."], "caution": "The crystal's structure or ground state is in some doubt; see the notes after the results.", "structure": {"cell": {"a": 7.426, "c": 6.094}, "sites": [["Sr", "6i", 0.1662, 0.8338, 0.2313], ["Sn", "2d", "1/3", "2/3", 0.75], ["N", "1a", 0, 0, 0]], "relaxed_in": "r²SCAN", "starting_structure": "a calculated one from the Alexandria database"}, "ground_state": {"method": "r²SCAN", "program": "dft", "energy_above_hull_meV_per_atom": 34, "magnetic_order": "ferromagnetic", "kind_of_order_is_decided_in_this_method": false}, "notes_on_the_results": {"notes": ["The anisotropy is not settled, since in r²SCAN the moments shrink to 0.04 μB or less, from 0.04 in the ground state.", "The remaining notes are on the crystal's structure and ground state.", "The crystal lies 34 meV per atom above another structure of this formula, one from Alexandria in space group Fm-3m.", "The magnetic order is undecided, since a rougher run with opposed spins, which are slight within the atomic spheres, ended near or below parallel spins and wasn't followed up.", "In r²SCAN, a gap as narrow as this crystal's is often half the real one, or less."]}, "run_times": {"this_calculation": ["r²SCAN single point with force-theorem magnetic anisotropy, stopped by an error (9 atoms, 80 k-points, spin-polarised): 21 s on 16 vCPUs (Intel Xeon).", "r²SCAN single point (9 atoms, 80 k-points, spin-polarised): 25 s on 4 vCPUs (Intel Xeon).", "Together these used 7.3 vCPU-minutes."]}}